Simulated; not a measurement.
{"formula": "Cu2WO4", "space_group": "P-1", "property": "point defect", "of": {"defect": "S on O's site", "site": ["O", "2i", 0.1341, 0.6645, 0.6025]}, "method": {"name": "r²SCAN supercell at one k-point, searched from several starting structures in PBEsol, relaxed in VASP, given its energies by single points in our DFT code, corrected for its size, and set against HSE06's band edges", "program": "VASP 6.6.1 for the supercells' structures, with our DFT code for their energies, our DFT code for the band edges and the permittivity, and pydefect 0.10.1 for the correction", "known_error": "This sort of defect wasn't checked systematically, but donors' levels deeper than 0.1 eV were 0.4 eV from measured ones on average, and anion vacancies' 0.6 eV, and localised holes were up to 0.8 eV too deep; formation energies were 0.5 eV off for Schottky and Frenkel pairs, nearly all in halides, and a like calculation of neutral oxygen vacancies was 0.8 eV off. All those tests but the oxygen vacancies' had VASP's energies for the supercells, and not our DFT code's. The cells weren't relaxed again in our DFT code, which would usually change the energies only slightly."}, "notes": ["The remaining notes are on the crystal's structure and ground state.", "r²SCAN binds monovalent Cu in oxides too weakly against divalent Cu and the metal, by about 0.1 eV for each Cu atom in our test against measurement. So it makes Cu₂O unstable against CuO and Cu, though the real one is stable.", "r²SCAN puts Cu's and Ag's filled d levels too high, so such a compound's gap is typically 0.8 to 1.5 eV too narrow, and can close."], "caution": "Some of these results are doubtful; see the notes after them.", "values": {"host_band_gap_eV": 2.34, "stable_charges": [1, 0], "transition_levels": [{"charges": "+1/0", "above_valence_band_eV": 0.21, "below_conduction_band_eV": 2.13}], "formation_energy_with_fermi_level_at_valence_band_top_eV": {"+1": 1.78, "0": 1.99}, "formation_energy_with_fermi_level_in_mid_gap_eV": 1.99, "growth_for_these_energies": {"favours_the_defect": "most", "chemical_potentials_from_elements_at_0_K_eV": {"S": -1.15, "O": -1.54}, "in_equilibrium_with": ["the phases into which the crystal would decompose, in its place", "elemental Cu", "solid WO₃ from the Materials Project", "solid CuSO₄ from the Materials Project"]}, "unpaired_electrons": {"+1": 1, "0": 0}}, "structure": {"cell": {"a": 5.861, "b": 7.89, "c": 8.142, "alpha": 110.19, "beta": 95.1, "gamma": 93}, "sites": [["Cu", "1a", 0, 0, 0], ["Cu", "1b", 0, 0, 0.5], ["Cu", "2i", 0.1283, 0.3617, 0.0481], ["Cu", "2i", 0.143, 0.2423, 0.3368], ["Cu", "2i", 0.2193, 0.7041, 0.4013], ["W", "2i", 0.3475, 0.638, 0.7747], ["W", "2i", 0.4913, 0.072, 0.8201], ["O", "2i", 0.1341, 0.6645, 0.6025], ["O", "2i", 0.1389, 0.5415, 0.8754], ["O", "2i", 0.2493, 0.0652, 0.6696], ["O", "2i", 0.2801, 0.8215, 0.2472], ["O", "2i", 0.2921, 0.9226, 0.9488], ["O", "2i", 0.4196, 0.2871, 0.0086], ["O", "2i", 0.4342, 0.1735, 0.2867], ["O", "2i", 0.489, 0.4536, 0.658]], "relaxed_in": "r²SCAN", "starting_structure": "a calculated one from the Materials Project"}, "ground_state": {"method": "r²SCAN", "program": "our DFT code", "energy_above_hull_meV_per_atom": 54, "magnetic_order": "none"}, "notes_on_the_results": {"notes": ["Charges from +2 to −2 were calculated, in a supercell of 84 atoms whose images lie 10.1 Å apart. There, at one mean-value k-point, away from Γ, VASP relaxed 15 defect structures with PBEsol, and then, with r²SCAN, the best at each charge that the defect held. A relaxation stops, often at its first step in the second functional, once it is predicted to gain under 4 meV more in the first or 8 meV in the second, and that gain is counted. One that runs out of steps may have up to 50 meV left. The size correction (after Kumagai and Oba) uses a static permittivity of 10.8 to 12.5 by axis. Of three sites it is on the one that is lowest at a charge of 0, by 0.36 and 0.93 eV in PBEsol. Its other charges were started only there, and on another site its levels may differ. Of the eight sites that O has, only three were calculated.", "Aligned by the mean electrostatic potential, HSE06's valence-band top lies 0.76 eV below r²SCAN's, and its conduction-band bottom 0.28 eV above r²SCAN's, whose gap is 1.29 eV with the supercell's settings. These values leave out spin–orbit coupling, which narrows the ground state's gap by 0.05 eV. Unless it is said below, a deep level stays put while those edges move, so its depth changes by that edge's shift.", "The formation energies and levels are from single points in our DFT code with r²SCAN, at the same k-point, on the structures that VASP relaxed: the perfect cell's and the defect's at a charge of 0, and also as the trapped hole distorts it. The elements' energies are our DFT code's too, as the chemical potentials are. The structures, the spins, the orbitals that decide which states count and the relaxation that follows a capture are VASP's. So are r²SCAN's own gap and band edges above.", "At the level (+1/0) the hole is localised on and around one Cu (one with 3 O neighbours). Its energy is taken from the orbital that it empties, in the distorted cell with that orbital filled, since r²SCAN would spread it out, and moves with the valence-band top from r²SCAN to HSE06. In our tests holes that spread this far over their neighbours came out 0.2 to 0.3 eV too deep in a cell of the usual size.", "At a charge of 0, it has 2 Cu at 2.08 Å and 1 W at 2.32 Å, where O had 2 Cu at 1.86 Å and 1 W at 1.87 Å, and lies 0.4 Å off the site. At a charge of +1 the defect has the localised hole. 38% of its orbital is on one Cu, with 29% in all on two more Cu, up to 5.3 Å away. The first Cu's 3 bonds to O, of 1.85 to 2.13 Å, shorten by between 0.00 and 0.07 Å.", "These energies put the crystal 54 meV per atom above its competing phases of other formulas, so it is taken as level with them, which narrows the chemical potentials' range or fixes them.", "The following capture's numbers are only for information, and aren't settled, since the carrier is loosely trapped, and in GaN such a one's emission came out 0.8 eV too low. At a charge of +1 the defect can capture an electron from the conduction-band bottom, which frees 2.13 eV. The atoms then move, by 2.3 amu^½ Å in mass-weighted distance, and give 0.20 eV to phonons, so the emission peaks at 1.93 eV. Of that relaxation, 0.11 eV is the correction for the cell's size, mostly for the ions' polarisation beyond it. The motion and its forces are only those within the cell. By the forces that set off that motion, the phonons' mean energy is 59 meV, and so the Huang–Rhys factor is 3.4. That makes the band 0.26 eV wide at half its height in the cold, and 0.28 eV at 300 K. The two states' parabolas cross 4.6 eV up, which is the classical barrier to capture without light. Any error in HSE06's gap passes into these energies.", "O₂ is taken as no richer than at 1000 K and 1 bar, and all else is at 0 K. No growth is in equilibrium with so unstable a crystal. Its own atoms' chemical potentials are on average 0.05 eV higher than those that are used, and one element's may be several times that, which would shift the formation energies, but not the levels.", "At a charge of +1 the hole is no deeper than so loose a carrier can come out too deep, so it may not be localised at all. An electron that might trap itself beside it wasn't sought. Only the nearest neighbours are listed, so longer bonds may be left out.", "The remaining notes are on the crystal's structure and ground state.", "Learned potentials relaxed some other structures of this formula and put them higher, and DFT didn't calculate them, so one may still be lower."]}, "run_times": {"this_property": ["Our DFT code, r²SCAN single point (28 atoms, 36 k-points): 11 s on 16 vCPUs (AMD EPYC).", "Our DFT code, r²SCAN single point, 3 runs (84 atoms, 1 k-point): 38 s to 1.7 min each on 4 vCPUs (Intel Xeon), summing to 4.0 min.", "Our DFT code, HSE06 single point with band energies (28 atoms, 48 k-points, bands at 4 k-points): 4.4 min on 32 vCPUs (AMD EPYC).", "Our DFT code, r²SCAN single point with band energies (28 atoms, 60 k-points, bands at 4 k-points): 11 s on 16 vCPUs (AMD EPYC).", "Our DFT code, r²SCAN single point with band energies (28 atoms, 60 k-points, bands at 13 k-points): 63 s on 4 vCPUs (Intel Xeon).", "Our DFT code, r²SCAN DFPT Γ-point phonons, permittivity and Born charges with their ground state (28 atoms, 72 k-points, further k-points of its own for the field's response): 3.0 min on 16 vCPUs (AMD EPYC).", "pydefect, finite-size charge corrections, 16 runs: 2 to 5 s each on 4 vCPUs, summing to 49 s.", "Its runs, timed or not, include those on the perfect crystal, and any on an element, but not those behind its hull of competing phases."]}}